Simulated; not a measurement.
{"formula": "K3Ni2F7", "space_group": "I4/mmm", "property": "electric field gradients and quadrupole couplings", "method": {"name": "r²SCAN+U (U = 2.4 eV on Ni)", "program": "our DFT code", "known_error": "In our tests on 74 crystals, none a known magnet or with a U, 83 quadrupole couplings lay typically 10% from the measured ones, but small ones can be far off, and in four salts with nearly degenerate d orbitals Fe's Mössbauer splittings were mostly 1.6 to 3 times too large."}, "notes": ["The gradients are for atoms at rest. Vzz is the tensor's principal value of largest size. A coupling is the size of eQVzz/h, for the isotope's tabulated quadrupole moment Q (Stone, IAEA, INDC(NDS)-0833, 2021). A site's number counts its element's sites in the structure's order.", "The gradient at Ni is less sure than the known error says. In our repeats of gradients over 0.3 × 10²¹ V/m² that passed our other checks, our DFT code's and VASP's sizes differed by over a quarter at 17 of 48 sites of Ni and 12 of 44 of Ir, against 4% of all others.", "The gradients are those of the magnetic state, whose order, uneven filling of the orbitals or slight distortion can give a site a gradient or an asymmetry that the structure's symmetry forbids. Where it makes a site's atoms differ, the largest is given. An NQR line leaves out the hyperfine field of that order, which would split it.", "The remaining notes are on the crystal's structure and ground state.", "In our tests on five chlorides and bromides, the gap in r²SCAN with a U was up to 1.5 eV too narrow. We have tested no fluoride, whose gap may be several eV too narrow.", "r²SCAN+U can choose the wrong magnetic order, or give one to a crystal that really has none."], "structure": {"cell": {"a": 4.015, "c": 21.018}, "sites": [["K", "2a", 0, 0, 0], ["K", "4e", 0, 0, 0.1845], ["Ni", "4e", 0, 0, 0.4038], ["F", "2b", 0, 0, 0.5], ["F", "4e", 0, 0, 0.3089], ["F", "8g", 0, 0.5, 0.095]], "relaxed_in": "r²SCAN+U (U = 2.4 eV on Ni)", "starting_structure": "a calculated one from the Materials Project"}, "values": {"sites": {"K1": {"Vzz_1e21_V_per_m2": 0.24, "asymmetry": 0.0, "Vzz_axis": "along c", "isotope": "39K", "quadrupole_coupling_size_MHz": 0.344, "highest_NQR_line_MHz": 0.172}, "K2": {"Vzz_1e21_V_per_m2": -0.84, "asymmetry": 0.0, "Vzz_axis": "along c (towards a neighbouring F)", "isotope": "39K", "quadrupole_coupling_size_MHz": 1.23, "highest_NQR_line_MHz": 0.615}, "Ni": {"Vzz_1e21_V_per_m2": -1.2, "asymmetry": 0.0, "isotope": "61Ni", "quadrupole_coupling_size_MHz": 4.71, "highest_NQR_line_MHz": 2.36}, "F1": {"Vzz_1e21_V_per_m2": 10.6, "asymmetry": 0.0}, "F2": {"Vzz_1e21_V_per_m2": 5.78, "asymmetry": 0.0}, "F3": {"Vzz_1e21_V_per_m2": 10.5, "asymmetry": 0.03}}}, "ground_state": {"method": "r²SCAN+U", "program": "our DFT code", "energy_above_hull_meV_per_atom": 0, "magnetic_order": "antiferromagnetic"}, "run_times": {"this_property": ["Our DFT code, r²SCAN+U single point with electric field gradients (24 atoms, 128 k-points, spin-polarised): 39 s on 16 vCPUs (AMD EPYC)."]}}